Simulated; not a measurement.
{"subject": "A step of wet etching: the Ge–Ge bond of Ge(GeH₃)(OH)₂–GeH₃, attacked in water by HF₂⁻, with 2 further water molecules", "context": "The cluster is a free molecule that stands for one site of germanium, with no lattice to hold it. The etchant is met in buffered and dilute HF. Clusters and etchants are crossed systematically, so this needn't be a workable etch, and one step's rate isn't a film's etch rate.", "cluster_smiles": "[OH][Ge:1]([OH])([GeH3])[GeH3:2]", "etchant_smiles": "[F-:3].F", "numbered_atoms": "1 is the centre, 2 leaves it, and 3 or an atom like it attacks. Protons on N, O, S and halogens are free to move, so the names are of the starting forms.", "total_charge": -1, "method": {"search": "A learned potential (OrbMol-v2), with a correction for the solvent that we fitted to DFT, searched at random for the complexes, intermediates and saddles, with protons passing directly or by way of the other molecules. It kept only paths on which the named etchant breaks the named bond, though a water may bind the centre too, and which leave the cluster's other bonds whole. So an attack by another of the molecules, on another bond or on a capping group may be faster. Most of that search ran on a quicker network that we taught to copy the potential, which then refined the lowest. All structures are closed shells, so no path by way of radicals, or of the solid's own electrons and holes, was searched.", "structures_and_vibrations": "B3LYP-D4 in PySCF, in a C-PCM continuum of water with SMD's radii (but at least 2 Å for metals), then converged the lowest candidates, followed each saddle downhill to both its ends by relaxations in short steps, and gave the vibrations, by differences of its forces. Its basis is def2-SVP on H to F, and def2-TZVP on heavier atoms without the main groups' f functions, with diffuse functions on N, chalcogens and halogens. Every structure, vibration and energy here is from DFT or beyond. ", "energies": "Final energies are single points by PySCF, in the def2-TZVPD basis with density fitting, in SMD's continuum of water at 25 °C, with SMD18's radii for Br and I and at least 2 Å for each metal. Elements past Kr have def2's scalar-relativistic core potentials, and there is no other relativity, no spin–orbit coupling and no counterpoise correction. The second continuum is C-PCM, with 1.2 times the van der Waals radii (1.32 Å for H, and at least 2.4 Å for metals) and no surface tensions. The values in a vacuum are on the same structures. There most ions with two or more negative charges don't bind their last electrons, which only the basis holds in. CCSD(T) is a composite estimate of its basis limit in a vacuum, with ωB97M-V's solvation energy added: Hartree–Fock in quadruple zeta, MP2's correlation extrapolated from triple and quadruple zeta (both by PySCF), and Psi4's DLPNO-CCSD(T) less its local MP2 in triple zeta, with its normal cut-offs, but for a tight one on pairs and looser ones on triples. The bases are jun-cc-pV(n+d)Z for H, B to F and Al to Cl, cc-pwCVnZ for the d block, and aug-cc-pwCVnZ less its highest diffuse shell for the heavier p block, with core potentials from Cu on. The d block's outer cores and the heavier p block's d shells are correlated, and other cores are frozen. On 14 small reactions of ours, the local approximation was 0.014 eV (0.6% of their mean size) from canonical CCSD(T) on average, and at most 0.04 eV (3%), and bound every complex a little too weakly.", "charges_and_bond_orders": "Charges, Wiberg's bond orders (both in intrinsic atomic orbitals) and frontier levels are ωB97M-V's in SMD. Atoms are numbered by their lines in that point's own structure, and angles are in degrees.", "free_energies": "A free energy adds to each method's energy the zero-point and thermal terms of a rigid rotor and harmonic oscillator, with Grimme's free-rotor entropy for soft modes, at 1 mol/L. Each state is the lowest arrangement that was found for it, with no symmetry number or entropy of conformers, so values are for one bond. Changes of conformer and of hydrogen bonds, the moves of protons away from an intermediate's centre or within the reactants' and products' complexes, and a metal's uptake of water are all taken to be fast.", "barriers_and_rates": "The barrier is the largest rise in free energy along the path, from the separate reactants, their complex, or any intermediate that is reached before that rise's top. B3LYP-D4, with estimated thermal terms, judges which minima off the path are so reached. But where such a minimum seemed deep enough to raise the barrier, and its way in lay within about 30 kJ/mol of that top, ωB97M-V at 25 °C settles it for all methods. Every method's barrier is along the path that is lowest by ωB97M-V, which needn't be its own lowest. Rates are Eyring's, with no tunnelling or recrossing. The continuum is that of pure water at 25 °C at every temperature, which is a rough stand-in for a hot or concentrated bath, and its own entropy is counted in the energy. Bringing molecules together costs a gas's entropy here, so a barrier from the separate reactants probably grows too fast with temperature, by roughly 15 kJ/mol in 100 K, and these rates give no reliable activation energy."}, "known_errors": "These calculations missed their check against measurements, in every method. On 31 measured rates of molecules in water, ωB97M-V's barriers are 13 kJ/mol (17%) off on average, which is over a hundredfold in rate. It orders 49 of 53 clearly different pairs of molecules' rates rightly, but its differences are about as far off as the measured ones are large. Against 19 etch rates of Si, Ge and their compounds, each taken as one site's barrier, it's 27 kJ/mol (30%) off, and orders only 16 of 21 clear pairs rightly, so it doesn't predict selectivities. Its 22 activation energies are 30 kJ/mol (51%) too low on average. No molecule tested an oxidation, fluoride's attack on Si, or any bond of Si or Ge but Si–O, and nothing tested HfO₂, ZrO₂, a low-k film or any III–V compound but AlN. For bonds of Ge, ωB97M-V rightly makes SiGe slower than Si in TMAH, but with a barrier 40 kJ/mol (46%) too high. That of Ge in H₂O₂ is 57 (83%) too high, which wrongly makes it slower than Si there, though it really etches far faster. In our own tests, three new searches in place of the one, with an earlier and less thorough way of following them up, moved 102 barriers by 4 kJ/mol (6%) on average, 13 of them by over 10, and by at most 26. Converging and vibrating the structures again in a triple-zeta basis on every atom moved 21 smaller cases' barriers by 1.2 kJ/mol (1.4%) on average, and by at most 4. The forces leave out the grid's response. Adding it, on a finer grid, moved 34 structures' free energies by 0.3 kJ/mol on average (0.4% of a typical barrier), and by at most 3.", "separate_reactants": {"about": "The zero of every level is the cluster alone at 1 mol/L, and the etchant together with its waters at 1 mol/L, each in the continuum. The etchant's waters are arranged as in a further search, for forms with fewer hydrogen bonds, whose softer vibrations lower the free energy. ", "cluster": {"centre": "Ge2", "centre's_charge": 0.92, "centre's_neighbours": [{"atoms": "Ge2–Ge5", "group": "GeH₃, which leaves", "length_ang": 2.448, "bond_order": 0.93, "charge": 0.25}, {"atoms": "Ge2–O1", "group": "OH", "length_ang": 1.833, "bond_order": 0.74, "charge": -0.89, "hydrogen_bonds_accepted": 0, "angle_from_the_leaving_atom": 109}, {"atoms": "Ge2–O3", "group": "OH", "length_ang": 1.833, "bond_order": 0.74, "charge": -0.89, "hydrogen_bonds_accepted": 0, "angle_from_the_leaving_atom": 109}, {"atoms": "Ge2–Ge4", "group": "GeH₃", "length_ang": 2.439, "bond_order": 0.95, "charge": 0.28, "angle_from_the_leaving_atom": 123}], "highest_filled_eV": -9.224, "lowest_empty_eV": 0.907}, "etchant_with_its_waters": {"molecules": "HF₂⁻ + 2 H₂O", "highest_filled_eV": -11.267, "imaginary_modes_counted_as_real_per_cm": ["16i", "4i"]}}, "mechanism": "direct: no adduct of the new group was found to lie on the path", "lowest_path_found": [{"point": "the reactants' complex", "molecules": "Ge₃H₈O₂ + HF₂⁻ + 2 H₂O", "free_energy_at_25_C_kJ_per_mol": {"ωB97M-V": 27.8, "PBE0-D3(BJ)": 24.5, "r²SCAN-D4": 19.6, "LC-ωPBE-D3(BJ)": 30.4, "ωB97M-V in C-PCM": 22.0}, "energy_without_thermal_terms_by_ωB97M-V_kJ_per_mol": -42.9, "centre": "Ge2", "centre's_charge": 0.9, "centre's_neighbours": [{"atoms": "Ge2–Ge5", "group": "GeH₃, which leaves", "length_ang": 2.439, "bond_order": 0.95, "charge": 0.28}, {"atoms": "Ge2–O1", "group": "OH", "length_ang": 1.833, "bond_order": 0.73, "charge": -0.86, "hydrogen_bonds_accepted": 1, "angle_from_the_leaving_atom": 106}, {"atoms": "Ge2–O3", "group": "OH", "length_ang": 1.831, "bond_order": 0.74, "charge": -0.86, "hydrogen_bonds_accepted": 1, "angle_from_the_leaving_atom": 106}, {"atoms": "Ge2–Ge4", "group": "GeH₃", "length_ang": 2.448, "bond_order": 0.93, "charge": 0.26, "angle_from_the_leaving_atom": 121}], "imaginary_modes_counted_as_real_per_cm": ["17i"]}, {"point": "saddle 1", "what": "Between the two ends of its descents, Ge2–F7 forms and Ge2–Ge5 breaks.", "unstable_mode_per_cm": "40i", "that_mode_mostly_changes": ["Ge2–Ge5"], "free_energy_at_25_C_kJ_per_mol": {"ωB97M-V": 122.6, "PBE0-D3(BJ)": 126.2, "r²SCAN-D4": 114.8, "LC-ωPBE-D3(BJ)": 146.6, "ωB97M-V in C-PCM": 112.8}, "energy_without_thermal_terms_by_ωB97M-V_kJ_per_mol": 52.0, "centre": "Ge2", "centre's_charge": 1.34, "centre's_neighbours": [{"atoms": "Ge2–Ge5", "group": "GeH₃, which leaves", "length_ang": 3.557, "bond_order": 0.1, "charge": -0.4}, {"atoms": "Ge2–O1", "group": "OH", "length_ang": 1.811, "bond_order": 0.73, "charge": -0.84, "hydrogen_bonds_accepted": 1, "angle_from_the_leaving_atom": 70}, {"atoms": "Ge2–O3", "group": "OH", "length_ang": 1.786, "bond_order": 0.81, "charge": -0.88, "hydrogen_bonds_accepted": 0, "angle_from_the_leaving_atom": 88}, {"atoms": "Ge2–Ge4", "group": "GeH₃", "length_ang": 2.435, "bond_order": 0.92, "charge": 0.31, "angle_from_the_leaving_atom": 79}, {"atoms": "Ge2–F7", "group": "F", "length_ang": 1.826, "bond_order": 0.55, "charge": -0.58, "hydrogen_bonds_accepted": 1, "angle_from_the_leaving_atom": 165}]}, {"point": "intermediate 1", "what": "an intermediate with the bond broken and a new group on the centre", "molecules": "Ge₂H₅O₂F + GeH₃⁻ + HF + 2 H₂O", "free_energy_at_25_C_kJ_per_mol": {"ωB97M-V": 114.3, "PBE0-D3(BJ)": 115.1, "r²SCAN-D4": 104.3, "LC-ωPBE-D3(BJ)": 136.0, "ωB97M-V in C-PCM": 107.0}, "energy_without_thermal_terms_by_ωB97M-V_kJ_per_mol": 45.2, "centre": "Ge2", "centre's_charge": 1.4, "centre's_neighbours": [{"atoms": "Ge2–Ge5", "group": "GeH₃, which leaves", "length_ang": 4.188, "bond_order": 0, "charge": -0.38}, {"atoms": "Ge2–O1", "group": "OH", "length_ang": 1.798, "bond_order": 0.76, "charge": -0.85, "hydrogen_bonds_accepted": 1, "angle_from_the_leaving_atom": 50}, {"atoms": "Ge2–O3", "group": "OH", "length_ang": 1.79, "bond_order": 0.78, "charge": -0.89, "hydrogen_bonds_accepted": 0, "angle_from_the_leaving_atom": 122}, {"atoms": "Ge2–Ge4", "group": "GeH₃", "length_ang": 2.439, "bond_order": 0.91, "charge": 0.28, "angle_from_the_leaving_atom": 70}, {"atoms": "Ge2–F7", "group": "F", "length_ang": 1.791, "bond_order": 0.6, "charge": -0.6, "hydrogen_bonds_accepted": 0, "angle_from_the_leaving_atom": 135}]}, {"point": "saddle 2", "what": "Between the two ends of its descents, H10 moves from O1 to Ge5, H11 moves from F6 to O9 and H22 moves from O9 to O1.", "unstable_mode_per_cm": "1409i", "that_mode_mostly_changes": ["O1–H10", "Ge5–H10"], "free_energy_at_25_C_kJ_per_mol": {"ωB97M-V": 134.2, "PBE0-D3(BJ)": 128.4, "r²SCAN-D4": 108.6, "LC-ωPBE-D3(BJ)": 146.6, "ωB97M-V in C-PCM": 123.4}, "energy_without_thermal_terms_by_ωB97M-V_kJ_per_mol": 80.9, "centre": "Ge2", "centre's_charge": 1.34, "centre's_neighbours": [{"atoms": "Ge2–Ge5", "group": "GeH₄, which leaves", "length_ang": 4.112, "bond_order": 0, "charge": -0.09}, {"atoms": "Ge2–O1", "group": "O", "length_ang": 1.756, "bond_order": 0.9, "charge": -0.93, "hydrogen_bonds_accepted": 2, "angle_from_the_leaving_atom": 44}, {"atoms": "Ge2–O3", "group": "OH", "length_ang": 1.795, "bond_order": 0.8, "charge": -0.89, "hydrogen_bonds_accepted": 0, "angle_from_the_leaving_atom": 148}, {"atoms": "Ge2–Ge4", "group": "GeH₃", "length_ang": 2.433, "bond_order": 0.92, "charge": 0.28, "angle_from_the_leaving_atom": 78}, {"atoms": "Ge2–F7", "group": "F", "length_ang": 1.839, "bond_order": 0.52, "charge": -0.59, "hydrogen_bonds_accepted": 1, "angle_from_the_leaving_atom": 104}], "other_changing_bonds": [{"atoms": "O1–H10", "length_ang": 1.286, "bond_order": 0.34}, {"atoms": "Ge5–H10", "length_ang": 1.811, "bond_order": 0.59}, {"atoms": "F6–H11", "length_ang": 1.082, "bond_order": 0.47}, {"atoms": "O9–H11", "length_ang": 1.286, "bond_order": 0.36}]}, {"point": "the products' complex", "molecules": "Ge₂H₅O₂F₂⁻ + GeH₄ + 2 H₂O", "free_energy_at_25_C_kJ_per_mol": {"ωB97M-V": -1.0, "PBE0-D3(BJ)": 22.3, "r²SCAN-D4": -0.3, "LC-ωPBE-D3(BJ)": 10.9, "ωB97M-V in C-PCM": -3.8}, "energy_without_thermal_terms_by_ωB97M-V_kJ_per_mol": -73.3, "centre": "Ge2", "centre's_charge": 1.41, "centre's_neighbours": [{"atoms": "Ge2–Ge5", "group": "GeH₄, which leaves", "length_ang": 4.31, "bond_order": 0, "charge": 0.39}, {"atoms": "Ge2–O1", "group": "OH", "length_ang": 1.83, "bond_order": 0.68, "charge": -0.85, "hydrogen_bonds_accepted": 1}, {"atoms": "Ge2–O3", "group": "OH", "length_ang": 1.817, "bond_order": 0.73, "charge": -0.89, "hydrogen_bonds_accepted": 0}, {"atoms": "Ge2–Ge4", "group": "GeH₃", "length_ang": 2.433, "bond_order": 0.9, "charge": 0.23}, {"atoms": "Ge2–F6", "group": "F", "length_ang": 1.893, "bond_order": 0.45, "charge": -0.67, "hydrogen_bonds_accepted": 0}, {"atoms": "Ge2–F7", "group": "F", "length_ang": 1.953, "bond_order": 0.39, "charge": -0.65, "hydrogen_bonds_accepted": 1}]}], "barrier": {"at_25_C_kJ_per_mol": {"ωB97M-V": 134.2, "PBE0-D3(BJ)": 128.4, "r²SCAN-D4": 114.8, "LC-ωPBE-D3(BJ)": 146.6, "ωB97M-V in C-PCM": 123.4}, "range_over_the_methods_kJ_per_mol": 31.8, "that_range_as_percent_of_ωB97M-V's_barrier": 24, "by_ωB97M-V_it_runs": "from the separate reactants to saddle 2", "its_parts_by_ωB97M-V_kJ_per_mol": {"energy_in_a_vacuum": -18.8, "the_continuum": 99.7, "zero_point_energy": -7.4, "thermal_enthalpy": -4.0, "minus_T_times_entropy": 64.7}, "the_same_rise_by_the_structures'_B3LYP-D4_kJ_per_mol": 137.5}, "rates": [{"celsius": 25, "barrier_by_ωB97M-V_kJ_per_mol": 134.2, "log10_of_the_rate_per_second_with_1_mol_per_L_of_etchant": {"ωB97M-V": -10.7, "PBE0-D3(BJ)": -9.7, "r²SCAN-D4": -7.3, "LC-ωPBE-D3(BJ)": -12.9, "ωB97M-V in C-PCM": -8.8}, "log10_of_the_dilute_rate_constant_from_the_separate_reactants_by_ωB97M-V_L_per_mol_s": -10.7}, {"celsius": 80, "barrier_by_ωB97M-V_kJ_per_mol": 146.2, "log10_of_the_rate_per_second_with_1_mol_per_L_of_etchant": {"ωB97M-V": -8.8, "PBE0-D3(BJ)": -7.9, "r²SCAN-D4": -5.9, "LC-ωPBE-D3(BJ)": -10.6, "ωB97M-V in C-PCM": -7.2}}], "net_reaction": {"about": "That bond's reaction with the neutral reagent, between separate molecules in the continuum with no explicit water, each at 1 mol/L but for water, which is pure. Against eight measured equilibria, ωB97M-V's net reactions are 28 kJ/mol (109%) too favourable for the four in which HF replaces a borate's OH, and 6 (47%) off on average for the rest. Against the NBS tables (Wagman et al., J. Phys. Chem. Ref. Data 11, Suppl. 2, 1982), ωB97M-V in SMD hydrates a lone HF 14 kJ/mol (43%) too weakly, and a water 4 kJ/mol (16%) too strongly, which by itself makes the side with HF too high.", "smiles": "F + [OH][Ge]([OH])([GeH3])[GeH3] >> [GeH4] + [OH][Ge]([OH])([F])[GeH3]", "free_energy_at_25_C_kJ_per_mol": {"ωB97M-V": -57.6, "PBE0-D3(BJ)": -43.6, "r²SCAN-D4": -58.6, "LC-ωPBE-D3(BJ)": -52.6, "CCSD(T)": -48.6, "ωB97M-V in C-PCM": -55.9}, "energy_without_thermal_terms_by_ωB97M-V_kJ_per_mol": -48.8}, "other_saddles_or_held_points": {"about": "These are the structures' own B3LYP-D4 energies, with no thermal terms, above the reactants' complex. None is on the paths above.", "list": [{"between": ["the reactants' complex", "an adduct"], "is_a_saddle": true, "energy_kJ_per_mol": 38.1, "changing_bonds_ang": ["Ge–F 2.77", "O–H 1.40", "F–H 1.02"]}, {"between": ["the reactants' complex", "an adduct"], "is_a_saddle": true, "energy_kJ_per_mol": 38.3, "changing_bonds_ang": ["Ge–F 2.35"]}, {"between": ["intermediate 1", "an adduct"], "is_a_saddle": true, "energy_kJ_per_mol": 115.6, "changing_bonds_ang": ["Ge–Ge 3.59"]}, {"between": ["intermediate 1", "a side reaction's product"], "is_a_saddle": true, "energy_kJ_per_mol": 121.0, "changing_bonds_ang": ["Ge–Ge 3.38", "O–H 1.43", "F–H 1.00"]}, {"between": ["the reactants' complex", "the products' complex"], "is_a_saddle": true, "energy_kJ_per_mol": 140.4, "changing_bonds_ang": ["Ge–Ge 3.00", "Ge–F 1.90", "Ge–H 2.29", "F–H 0.97"]}]}, "starts_in_the_search": 9260, "series": ["Ge–GeH₃, with OH or GeH₃ on the centre, in which what changes is the number of GeH₃ groups on the centre", "Ge(GeH₃)–GeH₃, with H or OH on the centre, in which what changes is the number of OH groups on the centre", "Ge(GeH₃)–GeH₃, with OH or F on the centre, in which what changes is the number of F groups on the centre", "M(OH)₂ with two M′H₃ groups, one of which leaves, in which what changes is the elements M and M′", "Ge(GeH₃)(OH)₂–GeH₃ with each etchant"], "structures_ang": {"the separate cluster": ["O -1.349 -1.132 1.211", "Ge -0.415 0.057 0.174", "O -1.645 1.314 -0.341", "Ge 1.050 1.229 1.732", "Ge 0.430 -1.097 -1.813", "H -1.805 -1.797 0.670", "H -2.152 1.022 -1.116", "H 0.211 1.858 2.860", "H 2.054 0.228 2.332", "H 1.812 2.332 0.977", "H 1.154 -0.086 -2.721", "H 1.410 -2.206 -1.389", "H -0.755 -1.722 -2.577"], "the reactants' complex": ["O -1.160 -0.797 0.111", "Ge 0.431 -0.091 0.688", "O 0.664 1.419 -0.322", "Ge 0.191 0.563 3.035", "Ge 2.159 -1.663 -0.012", "F -1.539 2.913 0.132", "F -2.969 1.156 0.439", "O -1.062 -1.557 -2.497", "O 0.541 0.719 -3.018", "H -1.894 -0.148 0.250", "H -0.075 2.053 -0.159", "H 1.488 1.246 3.509", "H -0.989 1.540 3.191", "H -0.064 -0.690 3.893", "H 3.540 -1.049 0.276", "H 2.003 -2.965 0.793", "H 2.025 -1.962 -1.515", "H -2.267 2.054 0.289", "H -0.511 -2.354 -2.517", "H -1.126 -1.319 -1.536", "H 0.619 1.023 -2.085", "H -0.006 -0.093 -2.943"], "saddle 1": ["O -0.985 0.693 0.383", "Ge 0.715 0.492 -0.210", "O 1.047 -1.213 -0.624", "Ge 2.587 1.713 0.756", "Ge 0.506 -0.514 3.194", "F -1.216 -2.685 -1.193", "F 0.395 1.212 -1.858", "O -1.840 0.627 -3.377", "O -2.632 -0.768 -1.191", "H -0.934 0.418 1.331", "H -1.877 -1.862 -1.210", "H 3.410 0.699 1.557", "H 3.397 2.321 -0.400", "H 1.975 2.794 1.653", "H 1.572 -1.703 3.135", "H 1.295 0.327 4.301", "H -0.461 -1.247 4.238", "H 0.240 -1.742 -0.815", "H -0.993 0.866 -2.946", "H -1.588 0.078 -4.136", "H -2.464 -0.308 -2.056", "H -2.150 -0.198 -0.533"], "intermediate 1": ["O -1.130 0.828 1.257", "Ge 0.456 0.315 1.932", "O 0.334 -1.435 2.286", "Ge 2.470 1.134 0.825", "Ge -0.490 1.858 -1.845", "F 1.033 -2.759 -0.019", "F 0.310 0.920 3.611", "O -0.672 -1.855 -1.432", "O -2.618 -1.267 0.306", "H -0.994 1.275 0.367", "H 0.307 -2.357 -0.652", "H 3.663 0.694 1.684", "H 2.499 0.489 -0.564", "H 2.355 2.661 0.748", "H 0.004 0.509 -2.579", "H -1.461 2.283 -3.044", "H 0.754 2.716 -2.368", "H 0.617 -1.972 1.513", "H -1.449 -1.646 -0.836", "H -0.400 -0.992 -1.812", "H -3.421 -0.906 -0.099", "H -2.166 -0.491 0.722"], "saddle 2": ["O -0.238 -0.711 0.438", "Ge 1.023 0.055 -0.515", "O 1.441 -0.965 -1.932", "Ge 2.975 0.976 0.607", "Ge -0.243 0.209 3.394", "F -0.749 -2.431 -2.760", "F 0.156 1.456 -1.331", "O -2.496 1.117 -2.043", "O -2.171 -1.436 -1.150", "H -0.260 -0.333 1.666", "H -1.434 -1.994 -2.044", "H 3.656 -0.173 1.363", "H 3.910 1.577 -0.452", "H 2.466 2.049 1.577", "H 1.071 -0.076 4.212", "H -0.405 1.752 3.659", "H -1.322 -0.361 4.388", "H 0.681 -1.506 -2.248", "H -1.557 1.328 -1.854", "H -2.585 1.209 -3.004", "H -2.433 -0.555 -1.526", "H -1.486 -1.187 -0.444"], "the products' complex": ["O 0.804 0.898 1.224", "Ge -1.009 0.853 0.979", "O -1.922 1.796 2.235", "Ge -2.046 -0.204 -0.952", "Ge 1.099 -2.889 0.620", "F -1.116 -0.655 2.118", "F -0.802 2.520 -0.018", "O 0.768 2.544 -2.231", "O 2.279 0.472 -1.053", "H 1.051 0.154 1.798", "H -2.013 2.712 1.926", "H -1.036 -0.224 -2.111", "H -3.273 0.632 -1.362", "H -2.485 -1.640 -0.617", "H 0.555 -2.011 -0.517", "H -0.059 -3.648 1.288", "H 2.103 -3.905 0.041", "H 1.815 -2.012 1.661", "H 1.366 1.812 -1.967", "H 0.152 2.598 -1.468", "H 2.008 -0.402 -1.373", "H 1.759 0.599 -0.221"]}, "run_times": ["search by a learned potential (OrbMol-v2) plus a model of solvation, 3 runs (9 to 22 atoms): 85 to 1,282 s each on 16 vCPUs (AMD EPYC, Intel Xeon).", "convergence of saddles, with the descents to their ends, by B3LYP-D4 in C-PCM water, in PySCF, 13 runs (22 atoms): 105 to 5,552 s each on 8 vCPUs (AMD EPYC, Intel Xeon).", "relaxation of the lowest candidates by B3LYP-D4 in C-PCM water, in PySCF, 3 runs (22 atoms): 331 to 554 s each on 8 vCPUs (AMD EPYC, Intel Xeon).", "vibrations by B3LYP-D4 in C-PCM water, in PySCF, 6 runs (13 to 22 atoms): 180 to 887 s each on 16 vCPUs (AMD EPYC, Intel Xeon).", "def2-TZVPD single points in PySCF, in four functionals in SMD water, and in ωB97M-V also in C-PCM and a vacuum, 11 runs (2 to 22 atoms): 11 to 1,103 s each on 4 vCPUs (AMD EPYC, Intel Xeon).", "relaxation of the lowest candidates by B3LYP-D4 in C-PCM water, in PySCF, 5 runs (2 to 13 atoms): 12 to 264 s each on 4 vCPUs (AMD EPYC).", "vibrations by B3LYP-D4 in C-PCM water, in PySCF, 4 runs (2 to 10 atoms): 7 to 180 s each on 4 vCPUs (AMD EPYC).", "search by a learned potential (OrbMol-v2) plus a model of solvation, 3 runs (2 to 10 atoms): 11 to 206 s each on 4 vCPUs (AMD EPYC)."]}